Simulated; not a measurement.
{"material": "amorphous SiO₂/largely crystalline HfO₂ with an oxide layer of 75% Gd and 25% Ra", "family": "dipole layers between amorphous silica and largely crystalline hafnia", "design": {"dopant": "Gd", "codopant": "Ra", "share": 25}, "added_cations_1e14_per_cm2": {"Gd": 5.44, "Ra": 1.81}, "method": "Learned potentials made this structure. NEP89 quenched the two films, and PET-MAD relaxed them, and then, with every mass set to 25 u, melted the middle of the stack at 5000 K, held it at 3200 K for 4.5 ps, cooled it to 1400 K in 9 ps and then to 100 K, and relaxed it. r²SCAN in VASP at 420 eV (PAW, Γ point, dipole correction) then relaxed it for up to 12 steps, towards 0.12 eV/Å. Atoms tagged 0 stayed where the potentials put them, and those tagged 2 moved as one body. A threshold shift is the vacuum step of a blank, which is the same stack with a layer of HfO₂, less this stack's. The learned potential is poor for open 4f shells, so it melted Y in place of Gd, and only the DFT relaxation tells the two apart. There Gd is trivalent, with its 4f electrons held in the core, so their levels are left out of the gap. Our DFT code has no PAW file of Eu, Gd or Yb with 4f in the core, so VASP calculated these cells. The undoped ones are our DFT code's.", "check_against_measurements": "This method missed its check: for six elements, differences between mean shifts were 0.32 V off, where 0.25 was allowed and predicting no change gives 0.44. That supports a large change's direction, and not its size. The other quantities are unchecked. Measured with Gd alone, in other stacks: about −0.35 V from a cap of unknown dose, though +0.11 V without the gate's silicon overlayer (Caraveo-Frescas et al., Applied Physics Letters, 2012). No measured shift was compared for Ra.", "limits": "There is no silicon channel, gate metal or fixed charge, and the layer was put at the interface by hand. The potentials have no explicit long-range electrostatics. PET-MAD's energies favour large dipoles more than r²SCAN's do, so it probably exaggerates differences between layers. The slab's free faces can set its gap. The melt's height is fixed by an assumed volume for each oxide, which the added thickness mostly repeats.", "note": "This is one small glass. Its step scatters from glass to glass by 0.6 to 1.2 V, depending on the layer, so only the mean of many is a prediction. A state's shares are of its weight inside VASP's PAW spheres, and another division would give other shares.", "zero_of_the_shifts": "The blank only adds HfO₂ to HfO₂, which should shift nothing, yet its vacuum step lies 0.26 ± 0.05 V from that of the stack with no layer, for an unknown cause. So the zero of these shifts is unsure by about that much, and those from the blank were mostly more negative than the measured ones.", "threshold_shift_of_all_cells_V": {"mean": -0.665, "standard_error": 0.073, "cells": 128, "mean_from_the_stack_with_no_layer": -0.4}, "r2SCAN": {"vacuum_step_hafnia_less_silica_eV": -1.773, "slab_gap_eV": 4.028, "highest_filled_state_shares": {"O": 0.88, "Si": 0.0, "Hf": 0.01, "Gd": 0.11, "Ra": 0.0}, "lowest_empty_state_shares": {"O": 0.14, "Si": 0.0, "Hf": 0.86, "Gd": 0.0, "Ra": 0.0}, "threshold_shift_V": 0.165, "largest_force_left_eV_per_angstrom": 0.304, "dopants": {"Gd": {"effective_coordination_number": 5.16, "oxygen_bond_angstrom": 2.292, "share_of_its_oxygens_on_Si": 0.56, "share_of_its_oxygens_on_Hf": 0.4}, "Ra": {"effective_coordination_number": 6.65, "oxygen_bond_angstrom": 2.864, "share_of_its_oxygens_on_Si": 0.38, "share_of_its_oxygens_on_Hf": 0.62}}, "Si_O_Si_bridges": 42, "oxygens_on_one_Si": 12, "O_O_bonds": 0}, "structure_from_the_learned_potentials": {"cell_angstrom": [10.5, 10.5, 29.0], "elements": "O O O Si O Si O Si O O O Si Si O Si O Si O O Si O O O Si Si O O O Si Si O Si O Si O Si O Si O Si O O Si O Si O O O O Si O O O O O O O O O O Si O Si O Si O O O O O Si O Hf Hf O Hf O O O O O O Hf O Hf Hf O Hf O Hf O O O O O Hf Hf Hf O O Hf O Hf O O O O Hf Hf O O O Hf O O O Hf O O Hf O O O Hf O O O O O O Hf O Hf O O O Hf O O Hf O O Hf O O Gd O Ra O O Gd Gd O O O O O Ra O Gd Gd O Gd", "tags": "1110100110100011111010010000001110010101011001001011010100111100100011102221121221221211112211121112121211212121221211222122212121112122121212211111111111111111111", "positions_angstrom": [[2.754, 5.819, 9.89], [6.001, 8.616, 9.744], [0.37, 8.356, 12.283], [3.048, 6.274, 8.363], [6.337, 6.217, 10.052], [3.704, 4.766, 5.898], [3.866, 1.414, 7.408], [5.812, 9.908, 10.644], [3.676, 9.607, 14.145], [5.513, 8.206, 5.283], [9.879, 3.13, 11.255], [8.765, 9.824, 6.216], [5.03, 0.634, 8.225], [2.208, 0.648, 5.459], [5.05, 10.338, 13.698], [7.342, 10.237, 10.919], [5.694, 7.269, 8.954], [1.368, 0.034, 13.132], [8.617, 1.516, 9.69], [8.962, 6.721, 6.407], [3.019, 4.922, 12.405], [8.94, 5.704, 7.687], [10.147, 10.12, 5.372], [2.045, 5.028, 11.11], [7.987, 1.631, 8.202], [7.657, 6.452, 5.436], [0.04, 3.918, 8.844], [5.44, 9.821, 7.334], [5.764, 9.775, 5.727], [8.961, 4.293, 8.483], [4.979, 9.811, 12.053], [10.11, 6.849, 12.191], [9.854, 9.754, 9.599], [3.611, 1.467, 5.808], [2.461, 5.691, 5.295], [7.249, 6.297, 11.466], [8.666, 0.412, 7.406], [8.857, 0.138, 10.548], [1.766, 6.825, 7.542], [0.863, 10.255, 9.1], [6.324, 6.992, 7.481], [8.033, 4.201, 9.781], [3.595, 5.192, 13.879], [6.371, 1.542, 8.275], [6.106, 6.777, 5.875], [9.561, 0.242, 11.982], [8.414, 3.063, 7.553], [5.112, 5.533, 5.472], [4.775, 0.34, 9.786], [1.471, 6.856, 5.933], [9.842, 6.323, 13.664], [1.973, 9.623, 10.08], [4.819, 0.511, 5.131], [2.685, 4.739, 15.2], [8.879, 8.308, 6.812], [7.676, 4.819, 12.122], [3.632, 4.993, 7.518], [3.628, 3.132, 5.486], [0.731, 5.91, 11.458], [0.817, 1.405, 9.407], [10.41, 9.83, 13.005], [8.752, 6.99, 11.277], [1.202, 9.896, 5.878], [1.726, 8.403, 5.398], [8.276, 3.518, 11.251], [1.096, 9.805, 7.482], [4.09, 7.516, 8.562], [7.354, 10.024, 5.399], [7.413, 2.374, 11.937], [5.086, 4.665, 14.162], [0.469, 2.876, 10.032], [10.402, 6.494, 5.665], [4.075, 9.451, 23.435], [9.332, 9.446, 23.447], [5.222, 0.698, 23.869], [3.026, 9.442, 19.693], [1.612, 4.244, 20.162], [0.295, 2.446, 22.05], [4.263, 2.015, 17.907], [5.547, 5.95, 22.05], [5.218, 4.201, 23.864], [4.192, 7.5, 19.588], [4.071, 5.948, 23.434], [8.078, 2.447, 21.864], [5.561, 0.665, 18.569], [1.413, 0.698, 22.332], [7.357, 4.223, 20.168], [0.312, 7.816, 18.489], [1.676, 2.389, 18.166], [8.124, 6.105, 19.716], [0.298, 9.448, 22.052], [8.073, 5.95, 21.863], [6.918, 9.541, 18.053], [2.317, 5.583, 17.936], [4.211, 4.161, 19.661], [1.407, 7.697, 22.328], [2.586, 6.543, 16.095], [3.093, 2.394, 19.655], [6.848, 7.811, 20.148], [2.781, 0.703, 23.807], [0.341, 0.683, 18.471], [10.475, 7.693, 23.862], [3.116, 5.773, 19.823], [5.217, 7.699, 23.865], [0.761, 7.251, 16.53], [6.865, 0.658, 20.216], [8.036, 0.699, 23.825], [5.662, 7.844, 18.235], [4.072, 2.448, 23.436], [1.699, 0.694, 20.174], [2.82, 5.945, 21.845], [9.383, 0.664, 19.876], [1.409, 4.196, 22.329], [2.826, 9.459, 21.847], [9.838, 5.836, 18.54], [5.553, 9.451, 22.055], [8.105, 2.36, 19.778], [10.472, 4.223, 16.34], [2.778, 4.2, 23.803], [9.329, 2.444, 23.446], [0.292, 5.945, 22.046], [6.838, 6.174, 18.2], [8.032, 7.699, 23.82], [6.663, 4.199, 22.346], [10.474, 4.195, 23.864], [4.211, 0.675, 20.084], [2.825, 2.446, 21.846], [9.645, 2.943, 18.672], [2.778, 7.7, 23.797], [1.611, 9.522, 18.232], [8.249, 9.448, 19.702], [9.567, 9.358, 18.043], [9.327, 5.944, 23.446], [4.377, 9.559, 18.106], [8.031, 4.198, 23.82], [8.081, 9.456, 21.864], [0.641, 4.227, 18.171], [10.479, 0.696, 23.867], [1.666, 7.653, 20.081], [6.667, 0.7, 22.349], [3.463, 6.833, 14.161], [5.552, 2.449, 22.056], [6.662, 7.7, 22.347], [9.379, 7.784, 20.001], [4.962, 1.43, 13.882], [8.149, 9.829, 15.744], [10.302, 1.029, 16.606], [2.368, 1.158, 15.389], [7.719, 4.295, 15.464], [4.494, 7.031, 16.7], [8.806, 2.659, 16.458], [6.644, 2.934, 13.829], [7.572, 7.574, 15.8], [6.384, 7.052, 12.571], [7.083, 2.104, 18.049], [9.686, 9.516, 14.37], [6.277, 9.577, 14.431], [5.462, 4.2, 17.048], [1.824, 3.494, 10.672], [5.792, 7.419, 14.54], [2.612, 9.16, 12.058], [7.634, 1.437, 15.192], [9.166, 6.012, 15.6]]}, "structure_after_r2SCAN": {"cell_angstrom": [10.5, 10.5, 29.0], "elements": "O O O Si O Si O Si O O O Si Si O Si O Si O O Si O O O Si Si O O O Si Si O Si O Si O Si O Si O Si O O Si O Si O O O O Si O O O O O O O O O O Si O Si O Si O O O O O Si O Hf Hf O Hf O O O O O O Hf O Hf Hf O Hf O Hf O O O O O Hf Hf Hf O O Hf O Hf O O O O Hf Hf O O O Hf O O O Hf O O Hf O O O Hf O O O O O O Hf O Hf O O O Hf O O Hf O O Hf O O Gd O Ra O O Gd Gd O O O O O Ra O Gd Gd O Gd", "tags": "1110100110100011111010010000001110010101011001001011010100111100100011102221121221221211112211121112121211212121221211222122212121112122121212211111111111111111111", "positions_angstrom": [[2.736, 5.782, 9.863], [5.989, 8.609, 9.75], [0.217, 8.304, 12.194], [3.048, 6.274, 8.363], [6.25, 6.191, 10.039], [3.704, 4.766, 5.898], [3.866, 1.414, 7.408], [5.774, 9.91, 10.632], [3.636, 9.811, 14.112], [5.513, 8.206, 5.283], [9.824, 3.124, 11.244], [8.765, 9.824, 6.216], [5.03, 0.634, 8.225], [2.208, 0.648, 5.459], [4.922, 10.638, 13.566], [7.302, 10.244, 10.914], [5.679, 7.273, 8.942], [1.141, -0.181, 13.359], [8.6, 1.519, 9.698], [8.962, 6.721, 6.407], [2.916, 4.876, 12.34], [8.94, 5.704, 7.687], [10.147, 10.12, 5.372], [1.974, 4.985, 11.028], [7.987, 1.631, 8.202], [7.657, 6.452, 5.436], [0.04, 3.918, 8.844], [5.44, 9.821, 7.334], [5.764, 9.775, 5.727], [8.961, 4.293, 8.483], [4.905, 9.864, 12.024], [10.024, 6.796, 12.049], [9.807, 9.736, 9.586], [3.611, 1.467, 5.808], [2.461, 5.691, 5.295], [7.207, 6.329, 11.399], [8.666, 0.412, 7.406], [8.819, 0.124, 10.539], [1.766, 6.825, 7.542], [0.834, 10.217, 9.108], [6.324, 6.992, 7.481], [8.012, 4.228, 9.759], [3.414, 5.501, 13.71], [6.371, 1.542, 8.275], [6.106, 6.777, 5.875], [9.516, 0.22, 11.986], [8.414, 3.063, 7.553], [5.112, 5.533, 5.472], [4.746, 0.338, 9.769], [1.471, 6.856, 5.933], [9.699, 6.299, 13.517], [1.917, 9.59, 10.118], [4.819, 0.511, 5.131], [2.598, 5.052, 15.08], [8.879, 8.308, 6.812], [7.575, 4.84, 12.072], [3.632, 4.993, 7.518], [3.628, 3.132, 5.486], [0.664, 5.865, 11.357], [0.765, 1.371, 9.398], [10.195, 9.676, 13.024], [8.715, 6.913, 11.078], [1.202, 9.896, 5.878], [1.726, 8.403, 5.398], [8.217, 3.522, 11.211], [1.096, 9.805, 7.482], [4.09, 7.516, 8.562], [7.354, 10.024, 5.399], [7.29, 2.414, 11.859], [4.965, 5.231, 13.987], [0.421, 2.834, 10.015], [10.402, 6.494, 5.665], [3.875, 9.811, 23.102], [9.132, 9.806, 23.114], [5.022, 1.058, 23.536], [2.89, 9.729, 19.356], [1.378, 4.613, 19.858], [0.096, 2.806, 21.717], [3.975, 2.315, 17.588], [5.347, 6.31, 21.717], [5.018, 4.561, 23.531], [4.004, 7.808, 19.173], [3.871, 6.308, 23.101], [7.878, 2.806, 21.531], [5.33, 1.025, 18.275], [1.213, 1.058, 21.999], [7.108, 4.579, 19.907], [0.114, 8.126, 18.241], [1.37, 2.734, 17.86], [7.881, 6.456, 19.418], [0.098, 9.808, 21.719], [7.873, 6.31, 21.53], [6.761, 9.97, 17.767], [2.007, 6.038, 17.685], [3.932, 4.484, 19.322], [1.208, 8.057, 21.995], [2.299, 6.913, 15.842], [2.838, 2.72, 19.312], [6.656, 8.196, 19.806], [2.582, 1.063, 23.475], [0.154, 0.948, 18.156], [10.275, 8.052, 23.529], [2.925, 6.149, 19.508], [5.017, 8.058, 23.532], [0.511, 7.65, 16.257], [6.644, 1.016, 19.92], [7.836, 1.058, 23.492], [5.58, 8.193, 17.743], [3.872, 2.808, 23.104], [1.473, 1.037, 19.852], [2.621, 6.305, 21.512], [9.154, 1.059, 19.484], [1.209, 4.556, 21.997], [2.627, 9.819, 21.514], [9.575, 6.234, 18.208], [5.353, 9.811, 21.722], [7.85, 2.737, 19.457], [10.285, 4.645, 16.078], [2.578, 4.559, 23.47], [9.13, 2.804, 23.114], [0.093, 6.305, 21.714], [6.547, 6.44, 17.997], [7.832, 8.059, 23.487], [6.463, 4.559, 22.013], [10.275, 4.555, 23.532], [3.981, 1.018, 19.773], [2.625, 2.806, 21.513], [9.335, 3.464, 18.413], [2.579, 8.06, 23.464], [1.446, 9.826, 17.944], [8.045, 9.809, 19.404], [9.393, 9.672, 17.782], [9.127, 6.304, 23.113], [4.245, 9.888, 17.817], [7.832, 4.557, 23.487], [7.882, 9.816, 21.531], [0.402, 4.599, 17.913], [10.279, 1.055, 23.534], [1.48, 8.0, 19.81], [6.467, 1.059, 22.016], [3.056, 7.137, 13.757], [5.352, 2.808, 21.723], [6.462, 8.059, 22.014], [9.17, 8.138, 19.719], [4.712, 1.724, 13.643], [7.976, 10.264, 15.619], [10.024, 1.305, 16.317], [2.149, 1.628, 15.076], [7.481, 4.726, 15.28], [4.178, 7.408, 16.367], [8.605, 3.086, 16.194], [6.41, 3.294, 13.621], [6.991, 7.962, 15.908], [6.464, 7.22, 12.491], [6.832, 2.462, 17.751], [9.281, 9.244, 14.248], [6.196, 9.965, 14.28], [5.167, 4.571, 16.792], [1.781, 3.428, 10.662], [5.484, 7.807, 14.296], [2.49, 9.07, 12.169], [7.458, 1.826, 14.912], [8.87, 6.453, 15.434]]}, "run_times": ["melt and quench of 2 cells with the learned potential PET-MAD, 64 runs (163 atoms): 2,218 to 5,334 s each on 4 vCPUs (AMD EPYC, Intel Xeon).", "r²SCAN relaxation in VASP, 128 runs (163 atoms): 1,166 to 4,806 s each on 16 vCPUs (AMD EPYC, Intel Xeon).", "HSE06 single point in VASP, 4 runs (163 atoms): 1,309 to 2,585 s each on 16 vCPUs (AMD EPYC, Intel Xeon)."]}